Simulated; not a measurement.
{"formula": "Bi7O5F11", "space_group": "C2", "property": "refractive index and optical absorption", "method": {"name": "r²SCAN by independent particles, moved to HSE06's gap, without excitons, local fields, phonons or spin–orbit coupling", "program": "dft", "known_error": "In our tests on 54 crystals with direct gaps over 1.2 eV, it missed the refractive index measured below the gap by 3% on average, while Abbe numbers were about a quarter too high, and absorption near the edge was often only half the measured."}, "notes": ["If p, d or f levels of Bi form a band edge, spin–orbit coupling mixes them, which can brighten a weak or forbidden transition, though not one that parity forbids, and can shrink the spread between polarisations.", "The onsets share the error of HSE06's gap. In our tests on 56 compounds of Tl, Pb or Bi, HSE06 without spin–orbit coupling missed the measured gap by 0.5 eV on average, and was usually too wide.", "Coordinates of k are in the reciprocal axes of the conventional cell.", "The remaining notes are on the crystal's structure and ground state.", "With spin–orbit coupling a gap in r²SCAN is usually too narrow, so it needn't be nearer the real one than the gap without."], "caution": "Some of these results are doubtful; see the notes after them.", "structure": {"cell": {"a": 13.547, "b": 5.536, "c": 9.178, "beta": 95.73}, "sites": [["Bi", "2a", 0, 0, 0], ["Bi", "4c", 0.0693, 0.6078, 0.7119], ["Bi", "4c", 0.1251, 0.0232, 0.4206], ["Bi", "4c", 0.193, 0.5953, 0.1392], ["O", "2b", 0, 0.8096, 0.5], ["O", "4c", 0.0573, 0.8233, 0.2257], ["O", "4c", 0.107, 0.7295, 0.9499], ["F", "2b", 0, 0.3037, 0.5], ["F", "4c", 0.0578, 0.3321, 0.2169], ["F", "4c", 0.1418, 0.972, 0.6918], ["F", "4c", 0.179, 0.2434, 0.981], ["F", "4c", 0.1894, 0.6587, 0.4643], ["F", "4c", 0.2439, 0.9671, 0.2419]], "relaxed_in": "r²SCAN", "starting_structure": "a measured one from the Crystallography Open Database"}, "values": {"refractive_index_at_long_wavelengths": 1.98, "electronic_permittivity": 3.93, "refractive_index_at_589_nm": 2.03, "refractive_index_at_589_nm_by_polarisation": {"along b": 1.98, "at 12° from a": 2.02, "at 18° from c": 2.08}, "birefringence_at_long_wavelengths": 0.082, "birefringence_at_589_nm": 0.093, "abbe_number": 32, "onset_of_direct_absorption_at_1_per_μm_eV": 5.42, "onset_above_band_gap_eV": 0.11, "onset_of_direct_absorption_at_10_per_μm_eV": 5.77, "direct_absorption_at_589_nm_per_μm": 0, "efficiency_of_an_ideal_solar_cell_0.5_μm_thick_by_direct_absorption_percent": 0.0}, "ground_state": {"method": "r²SCAN", "program": "dft", "energy_above_hull_meV_per_atom": 0, "magnetic_order": "none"}, "notes_on_the_results": {"notes": ["Every transition is moved up by 0.76 eV, which makes the least direct gap 5.32 eV, as in HSE06. That is also its band gap, to within 0.02 eV.", "The transition across r²SCAN's least direct gap, at the zone-boundary point k = (1, 0, 0), is weak: its Kane energy 2|p|²/m is 0.29 eV, as a mean over polarisations. The first transition at that point whose mean Kane energy is 1 eV or more lies 0.62 eV higher.", "Some polarisation reaches 1 per μm at 5.35 eV, and at 5.68 eV all of them do, a spread of 0.33 eV. The first polarisation lies at 17° from a and the last along b, 90° apart.", "Up to 12 eV, the mean ε₂, smoothed, has peaks of 6.4 at 6.7 eV and 6.5 at 8.7 eV.", "Spin–orbit coupling, which is left out, narrows the least direct gap by 0.56 eV, and may move the onsets by as much.", "The remaining notes are on the crystal's structure and ground state.", "Without spin–orbit coupling, a wide gap in r²SCAN of an oxide of Bi is typically within about 10% of the measured edge of absorption."]}, "run_times": {"this_property": ["HSE06 single point with band energies (23 atoms, 24 k-points, bands at 5 k-points): 61 s on 16 vCPUs (AMD EPYC).", "r²SCAN single point with independent-particle optics, 2 runs (23 atoms, 48 k-points): 37 s (1 k-point for the optics, 45 empty bands) and 11 min (72 empty bands) on 4 vCPUs (AMD EPYC).", "Together these used 64 vCPU-minutes."]}}